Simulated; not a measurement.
{"material": "amorphous Si₂Tb₂O₇ on GaN", "family": "amorphous insulators on GaN and silicon carbide", "design": {"channel": "GaN", "host": "Si", "guest": "Tb", "share": 0.5, "nitrogen": 0}, "what": "one periodic stack of amorphous Si₂Tb₂O₇ and GaN(0001), with two interfaces", "formula": "Ga120Tb20H18N120O79Si20", "method": "Quenched from the melt with the learned potential PET-MAD, and partly relaxed in r²SCAN (our DFT code) with the channel's inner planes held. The barriers use this stack's line-up, HSE06 edges for the channel, and dielectric-dependent PBE0 edges for the vibrating glass. The channel is two mirrored halves, whose backs are capped with hydrogen and face each other across a gap.", "check_against_measurements": {"summary": "Barriers for holes were compared with 18 photoemission values from three groups, mostly of simple oxides on GaN. A change of insulator within one group's values was 0.63 eV off, against 1.03 eV for predicting no change, but among the metal oxides alone it was hardly better than predicting no change. Barriers for electrons failed the same check (1.6 eV off, no better than no change), and oxynitrides, the interface's own dipole and the other properties are unchecked.", "properties": {"barrier for holes": {"bar": "missed, with an error in a change of 0.63 eV, where 0.5 was allowed and predicting no change gives 1.03", "least_change_taken_as_resolved": "0.65 eV"}}, "failed": {"barrier for electrons": "an error in a change of 1.63 eV, against a bar of 0.50 and 1.60 for predicting no change"}}, "known_limit": "Against 12 measured cases on GaN and SiC, ten of this method's conduction edges were within about 0.8 eV, as often high as low. MgO's was about 3 eV too low, and that of an oxide of Al and Ti 1.5 eV too high. So a change in the barrier for electrons between insulators was no better than predicting none. Where our DFT code holds a lanthanide's 4f shell in the core, it uses pslibrary's PAW files with an added f projector. That projector was set by agreement with VASP, so a repeat in VASP isn't wholly independent.", "caveats": ["The learned potential treated Tb as Y. DFT has Tb with its 4f shell in the core, so the edges leave out any 4f levels.", "By our own rule, a cell is partly crystallised if its cations' strongest Bragg peak is over half a perfect crystal's. Glassy ones have 0.15 to 0.4 of it, and some lie between.", "The hybrid's gaps of these glasses can miss those of real films by about 2 eV either way. Silica's is 9.9 eV against a measured 8.9 (Afanas'ev and Stesmans, 2000), and MgO's barriers on GaN are 2.3 eV for holes and 0.1 for electrons, against a measured 1.2 and 2.8 (Supardan and colleagues, 2019)."], "against_photoemission": "This very pair wasn't compared. In the check's SiO₂ on GaN, the barrier for holes is within 0.1 eV of the median of 2 series of measurements (whose values span 1.2 eV). This design may miss by another amount.", "quench_ps": 13.8, "partly_crystallised": false, "strongest_bragg_peak_of_the_cations": 0.196, "barriers_ev": {"electrons": 2.799, "holes": 1.288}, "r2scan_gap_at_one_k_point_ev": 2.393, "largest_force_left_ev_angstrom": 0.101, "structure_from_learned_potential": {"lattice_angstrom": [[9.567, 5.524, 0.0], [-9.567, 5.524, 0.0], [0.0, 0.0, 46.132]], "sites_fractional": [["Ga", 0.9965, 0.4927, 0.6079], ["Ga", 0.1629, 0.8288, 0.6085], ["Ga", 0.989, 0.9843, 0.606], ["Ga", 0.1638, 0.3244, 0.6065], ["Ga", 0.3299, 0.6534, 0.6071], ["Ga", 0.3287, 0.1584, 0.6094], ["Ga", 0.5012, 0.4986, 0.6061], ["Ga", 0.6656, 0.8362, 0.6087], ["Ga", 0.4969, 1.0, 0.6123], ["Ga", 0.6686, 0.3289, 0.6085], ["Ga", 0.8265, 0.6558, 0.6061], ["Ga", 0.8328, 0.1622, 0.6066], ["N", 0.1653, 0.6604, 0.5954], ["N", 0.3316, 0.995, 0.5945], ["N", 0.1602, 0.154, 0.5947], ["N", 0.3332, 0.4925, 0.5928], ["N", 0.4943, 0.8296, 0.5967], ["N", 0.4991, 0.329, 0.5961], ["N", 0.6635, 0.6686, 0.5938], ["N", 0.8307, 0.9964, 0.5931], ["N", 0.6618, 0.1591, 0.5944], ["N", 0.8313, 0.4922, 0.5929], ["N", 0.9947, 0.8212, 0.5932], ["N", 0.0014, 0.3295, 0.5932], ["Ga", 0.1661, 0.6659, 0.5523], ["Ga", 0.334, 0.9994, 0.5525], ["Ga", 0.1663, 0.1648, 0.552], ["Ga", 0.3333, 0.4994, 0.551], ["Ga", 0.4995, 0.8341, 0.553], ["Ga", 0.5002, 0.3322, 0.5524], ["Ga", 0.6664, 0.6678, 0.5516], ["Ga", 0.833, 0.9998, 0.5512], ["Ga", 0.6652, 0.165, 0.5523], ["Ga", 0.8331, 0.4985, 0.5513], ["Ga", 0.9999, 0.8316, 0.5513], ["Ga", 0.0002, 0.3331, 0.5515], ["N", 0.0, 0.5, 0.538], ["N", 0.1667, 0.8333, 0.538], ["N", 0.0, 0.0, 0.538], ["N", 0.1667, 0.3333, 0.538], ["N", 0.3333, 0.6667, 0.538], ["N", 0.3333, 0.1667, 0.538], ["N", 0.5, 0.5, 0.538], ["N", 0.6667, 0.8333, 0.538], ["N", 0.5, 0.0, 0.538], ["N", 0.6667, 0.3333, 0.538], ["N", 0.8333, 0.6667, 0.538], ["N", 0.8333, 0.1667, 0.538], ["Ga", 0.0, 0.5, 0.4956], ["Ga", 0.1667, 0.8333, 0.4956], ["Ga", 0.0, 0.0, 0.4956], ["Ga", 0.1667, 0.3333, 0.4956], ["Ga", 0.3333, 0.6667, 0.4956], ["Ga", 0.3333, 0.1667, 0.4956], ["Ga", 0.5, 0.5, 0.4956], ["Ga", 0.6667, 0.8333, 0.4956], ["Ga", 0.5, 0.0, 0.4956], ["Ga", 0.6667, 0.3333, 0.4956], ["Ga", 0.8333, 0.6667, 0.4956], ["Ga", 0.8333, 0.1667, 0.4956], ["N", 0.1667, 0.6667, 0.4817], ["N", 0.3333, 1.0, 0.4817], ["N", 0.1667, 0.1667, 0.4817], ["N", 0.3333, 0.5, 0.4817], ["N", 0.5, 0.8333, 0.4817], ["N", 0.5, 0.3333, 0.4817], ["N", 0.6667, 0.6667, 0.4817], ["N", 0.8333, 1.0, 0.4817], ["N", 0.6667, 0.1667, 0.4817], ["N", 0.8333, 0.5, 0.4817], ["N", 0.0, 0.8333, 0.4817], ["N", 1.0, 0.3333, 0.4817], ["Ga", 0.1667, 0.6667, 0.4393], ["Ga", 0.3333, 1.0, 0.4393], ["Ga", 0.1667, 0.1667, 0.4393], ["Ga", 0.3333, 0.5, 0.4393], ["Ga", 0.5, 0.8333, 0.4393], ["Ga", 0.5, 0.3333, 0.4393], ["Ga", 0.6667, 0.6667, 0.4393], ["Ga", 0.8333, 1.0, 0.4393], ["Ga", 0.6667, 0.1667, 0.4393], ["Ga", 0.8333, 0.5, 0.4393], ["Ga", 0.0, 0.8333, 0.4393], ["Ga", 1.0, 0.3333, 0.4393], ["N", 0.0, 0.5, 0.4254], ["N", 0.1667, 0.8333, 0.4254], ["N", 0.0, 0.0, 0.4254], ["N", 0.1667, 0.3333, 0.4254], ["N", 0.3333, 0.6667, 0.4254], ["N", 0.3333, 0.1667, 0.4254], ["N", 0.5, 0.5, 0.4254], ["N", 0.6667, 0.8333, 0.4254], ["N", 0.5, 0.0, 0.4254], ["N", 0.6667, 0.3333, 0.4254], ["N", 0.8333, 0.6667, 0.4254], ["N", 0.8333, 0.1667, 0.4254], ["Ga", 0.0, 0.5, 0.383], ["Ga", 0.1667, 0.8333, 0.383], ["Ga", 0.0, 0.0, 0.383], ["Ga", 0.1667, 0.3333, 0.383], ["Ga", 0.3333, 0.6667, 0.383], ["Ga", 0.3333, 0.1667, 0.383], ["Ga", 0.5, 0.5, 0.383], ["Ga", 0.6667, 0.8333, 0.383], ["Ga", 0.5, 0.0, 0.383], ["Ga", 0.6667, 0.3333, 0.383], ["Ga", 0.8333, 0.6667, 0.383], ["Ga", 0.8333, 0.1667, 0.383], ["N", 0.1667, 0.6667, 0.3691], ["N", 0.3333, 1.0, 0.3691], ["N", 0.1667, 0.1667, 0.3691], ["N", 0.3333, 0.5, 0.3691], ["N", 0.5, 0.8333, 0.3691], ["N", 0.5, 0.3333, 0.3691], ["N", 0.6667, 0.6667, 0.3691], ["N", 0.8333, 1.0, 0.3691], ["N", 0.6667, 0.1667, 0.3691], ["N", 0.8333, 0.5, 0.3691], ["N", 0.0, 0.8333, 0.3691], ["N", 1.0, 0.3333, 0.3691], ["H", 0.3333, 1.0, 0.347], ["H", 0.1667, 0.1667, 0.347], ["H", 0.3333, 0.5, 0.347], ["H", 0.5, 0.8333, 0.347], ["H", 0.6667, 0.6667, 0.347], ["H", 0.6667, 0.1667, 0.347], ["H", 0.8333, 0.5, 0.347], ["H", 0.0, 0.8333, 0.347], ["H", 1.0, 0.3333, 0.347], ["Ga", 0.0112, 0.5016, 0.9987], ["Ga", 0.1677, 0.8385, 0.9979], ["Ga", 0.0019, 0.0029, 0.005], ["Ga", 0.1695, 0.3336, 0.0026], ["Ga", 0.3373, 0.673, 0.9993], ["Ga", 0.3401, 0.1726, 0.0036], ["Ga", 0.5056, 0.5052, 0.9976], ["Ga", 0.6735, 0.8409, 0.0002], ["Ga", 0.505, 0.0097, 0.9984], ["Ga", 0.676, 0.3419, 0.0021], ["Ga", 0.8404, 0.6754, 0.9958], ["Ga", 0.8369, 0.1684, 0.0001], ["N", 0.17, 0.6724, 0.013], ["N", 0.3363, 0.0015, 0.0136], ["N", 0.1732, 0.1699, 0.0162], ["N", 0.3373, 0.5048, 0.0128], ["N", 0.5021, 0.8408, 0.0125], ["N", 0.508, 0.3428, 0.015], ["N", 0.6723, 0.6694, 0.0126], ["N", 0.8357, 0.0051, 0.0161], ["N", 0.6712, 0.1697, 0.0137], ["N", 0.8458, 0.5096, 0.0119], ["N", 0.0027, 0.8348, 0.014], ["N", 0.0034, 0.3358, 0.0146], ["Ga", 0.1669, 0.6674, 0.0555], ["Ga", 0.3335, 0.9989, 0.0561], ["Ga", 0.1677, 0.1673, 0.0578], ["Ga", 0.3349, 0.5013, 0.0558], ["Ga", 0.5003, 0.8346, 0.0555], ["Ga", 0.5016, 0.3359, 0.0567], ["Ga", 0.6679, 0.6666, 0.0551], ["Ga", 0.8326, 0.0005, 0.0573], ["Ga", 0.667, 0.1662, 0.0562], ["Ga", 0.8361, 0.5027, 0.0553], ["Ga", 0.9999, 0.8318, 0.0561], ["Ga", 0.9998, 0.3338, 0.0565], ["N", 0.0, 0.5, 0.0702], ["N", 0.1667, 0.8333, 0.0702], ["N", 0.0, 0.0, 0.0702], ["N", 0.1667, 0.3333, 0.0702], ["N", 0.3333, 0.6667, 0.0702], ["N", 0.3333, 0.1667, 0.0702], ["N", 0.5, 0.5, 0.0702], ["N", 0.6667, 0.8333, 0.0702], ["N", 0.5, 0.0, 0.0702], ["N", 0.6667, 0.3333, 0.0702], ["N", 0.8333, 0.6667, 0.0702], ["N", 0.8333, 0.1667, 0.0702], ["Ga", 0.0, 0.5, 0.1126], ["Ga", 0.1667, 0.8333, 0.1126], ["Ga", 0.0, 0.0, 0.1126], ["Ga", 0.1667, 0.3333, 0.1126], ["Ga", 0.3333, 0.6667, 0.1126], ["Ga", 0.3333, 0.1667, 0.1126], ["Ga", 0.5, 0.5, 0.1126], ["Ga", 0.6667, 0.8333, 0.1126], ["Ga", 0.5, 0.0, 0.1126], ["Ga", 0.6667, 0.3333, 0.1126], ["Ga", 0.8333, 0.6667, 0.1126], ["Ga", 0.8333, 0.1667, 0.1126], ["N", 0.1667, 0.6667, 0.1265], ["N", 0.3333, 1.0, 0.1265], ["N", 0.1667, 0.1667, 0.1265], ["N", 0.3333, 0.5, 0.1265], ["N", 0.5, 0.8333, 0.1265], ["N", 0.5, 0.3333, 0.1265], ["N", 0.6667, 0.6667, 0.1265], ["N", 0.8333, 1.0, 0.1265], ["N", 0.6667, 0.1667, 0.1265], ["N", 0.8333, 0.5, 0.1265], ["N", 0.0, 0.8333, 0.1265], ["N", 1.0, 0.3333, 0.1265], ["Ga", 0.1667, 0.6667, 0.1689], ["Ga", 0.3333, 1.0, 0.1689], ["Ga", 0.1667, 0.1667, 0.1689], ["Ga", 0.3333, 0.5, 0.1689], ["Ga", 0.5, 0.8333, 0.1689], ["Ga", 0.5, 0.3333, 0.1689], ["Ga", 0.6667, 0.6667, 0.1689], ["Ga", 0.8333, 1.0, 0.1689], ["Ga", 0.6667, 0.1667, 0.1689], ["Ga", 0.8333, 0.5, 0.1689], ["Ga", 0.0, 0.8333, 0.1689], ["Ga", 1.0, 0.3333, 0.1689], ["N", 0.0, 0.5, 0.1828], ["N", 0.1667, 0.8333, 0.1828], ["N", 0.0, 0.0, 0.1828], ["N", 0.1667, 0.3333, 0.1828], ["N", 0.3333, 0.6667, 0.1828], ["N", 0.3333, 0.1667, 0.1828], ["N", 0.5, 0.5, 0.1828], ["N", 0.6667, 0.8333, 0.1828], ["N", 0.5, 0.0, 0.1828], ["N", 0.6667, 0.3333, 0.1828], ["N", 0.8333, 0.6667, 0.1828], ["N", 0.8333, 0.1667, 0.1828], ["Ga", 0.0, 0.5, 0.2252], ["Ga", 0.1667, 0.8333, 0.2252], ["Ga", 0.0, 0.0, 0.2252], ["Ga", 0.1667, 0.3333, 0.2252], ["Ga", 0.3333, 0.6667, 0.2252], ["Ga", 0.3333, 0.1667, 0.2252], ["Ga", 0.5, 0.5, 0.2252], ["Ga", 0.6667, 0.8333, 0.2252], ["Ga", 0.5, 0.0, 0.2252], ["Ga", 0.6667, 0.3333, 0.2252], ["Ga", 0.8333, 0.6667, 0.2252], ["Ga", 0.8333, 0.1667, 0.2252], ["N", 0.1667, 0.6667, 0.2391], ["N", 0.3333, 1.0, 0.2391], ["N", 0.1667, 0.1667, 0.2391], ["N", 0.3333, 0.5, 0.2391], ["N", 0.5, 0.8333, 0.2391], ["N", 0.5, 0.3333, 0.2391], ["N", 0.6667, 0.6667, 0.2391], ["N", 0.8333, 1.0, 0.2391], ["N", 0.6667, 0.1667, 0.2391], ["N", 0.8333, 0.5, 0.2391], ["N", 0.0, 0.8333, 0.2391], ["N", 1.0, 0.3333, 0.2391], ["H", 0.3333, 1.0, 0.2612], ["H", 0.1667, 0.1667, 0.2612], ["H", 0.3333, 0.5, 0.2612], ["H", 0.5, 0.8333, 0.2612], ["H", 0.6667, 0.6667, 0.2612], ["H", 0.6667, 0.1667, 0.2612], ["H", 0.8333, 0.5, 0.2612], ["H", 0.0, 0.8333, 0.2612], ["H", 1.0, 0.3333, 0.2612], ["O", 0.6493, 0.3909, 0.8305], ["Tb", 0.4885, 0.1859, 0.6797], ["Tb", 0.6282, 0.3911, 0.8775], ["Tb", 0.7735, 0.8302, 0.8171], ["Tb", 0.1355, 0.9905, 0.6752], ["O", 0.4779, 0.9973, 0.6528], ["O", 0.8341, 0.731, 0.8493], ["O", 0.4438, 0.7173, 0.8529], ["O", 0.998, 0.7568, 0.8937], ["O", 0.2772, 0.1724, 0.7028], ["O", 0.2073, 0.3344, 0.6449], ["Si", 0.9725, 0.2078, 0.7515], ["O", 0.8709, 0.176, 0.9607], ["O", 0.2074, 0.3834, 0.828], ["Tb", 0.5873, 0.1187, 0.8349], ["Si", 0.4901, 0.8403, 0.8789], ["Si", 0.304, 0.1214, 0.8784], ["O", 0.9316, 0.3339, 0.7472], ["O", 0.903, 0.9533, 0.6959], ["Tb", 0.4676, 0.5577, 0.7669], ["O", 0.0421, 0.2426, 0.7836], ["O", 0.6825, 0.8575, 0.962], ["O", 0.7221, 0.7149, 0.6839], ["O", 0.1942, 0.0281, 0.8526], ["O", 0.2885, 0.2621, 0.8851], ["Si", 0.6479, 0.5664, 0.6667], ["O", 0.8337, 0.3025, 0.6935], ["O", 0.3179, 0.6807, 0.9591], ["O", 0.7301, 0.5958, 0.901], ["O", 0.5772, 0.2832, 0.7304], ["O", 0.3566, 0.6473, 0.7994], ["Tb", 0.1363, 0.1667, 0.8194], ["O", 0.2458, 0.8999, 0.7013], ["Si", 0.9407, 0.3965, 0.8616], ["O", 0.0189, 0.1303, 0.9173], ["O", 0.3902, 0.9816, 0.749], ["O", 0.8595, 0.4424, 0.8859], ["O", 0.6135, 0.6072, 0.8057], ["O", 0.8388, 0.4985, 0.7249], ["O", 0.2442, 0.5102, 0.7521], ["Si", 0.8453, 0.7372, 0.8834], ["O", 0.4949, 0.5093, 0.9573], ["Tb", 0.5964, 0.9813, 0.7638], ["Si", 0.438, 0.7807, 0.82], ["Si", 0.6717, 0.4497, 0.7244], ["O", 0.0838, 0.8021, 0.8046], ["O", 0.255, 0.0276, 0.9086], ["O", 0.002, 0.0242, 0.9656], ["O", 0.3538, 0.7063, 0.7078], ["Tb", 0.9261, 0.5703, 0.926], ["O", 0.6332, 0.9802, 0.8689], ["O", 0.8431, 0.1801, 0.6458], ["Tb", 0.3295, 0.3278, 0.933], ["Tb", 0.0405, 0.9232, 0.929], ["O", 0.0416, 0.5246, 0.839], ["O", 0.8341, 0.863, 0.8999], ["O", 0.9458, 0.9178, 0.6448], ["Si", 0.2385, 0.87, 0.7362], ["O", 0.514, 0.2772, 0.9184], ["O", 0.0832, 0.5212, 0.7086], ["O", 0.3675, 0.8769, 0.8245], ["O", 0.9268, 0.0363, 0.8383], ["Si", 0.1943, 0.5616, 0.9381], ["Tb", 0.3165, 0.7957, 0.6698], ["Si", 0.8132, 0.8748, 0.6673], ["Tb", 0.1606, 0.8092, 0.8474], ["O", 0.1956, 0.0645, 0.7859], ["O", 0.3203, 0.6099, 0.6486], ["O", 0.6886, 0.8695, 0.6483], ["O", 0.4898, 0.5124, 0.6506], ["O", 0.8589, 0.6928, 0.9554], ["O", 0.1507, 0.292, 0.9628], ["O", 0.4946, 0.4731, 0.8552], ["Tb", 0.2862, 0.4602, 0.8694], ["O", 0.68, 0.2954, 0.6489], ["O", 0.1939, 0.7139, 0.7477], ["O", 0.5988, 0.8899, 0.8087], ["O", 0.8098, 0.2483, 0.8488], ["O", 0.6718, 0.3319, 0.9623], ["O", 0.9141, 0.8768, 0.7792], ["Si", 0.5218, 0.2153, 0.9494], ["O", 0.9593, 0.4597, 0.6467], ["O", 0.3256, 0.144, 0.649], ["O", 0.1627, 0.8531, 0.9579], ["O", 0.4597, 0.1663, 0.8656], ["Si", 0.5489, 0.4559, 0.8229], ["O", 0.1574, 0.83, 0.6479], ["Tb", 0.7933, 0.8255, 0.7366], ["O", 0.503, 0.7736, 0.9087], ["Si", 0.2563, 0.2932, 0.7184], ["O", 0.3622, 0.3449, 0.7454], ["O", 0.045, 0.4923, 0.9578], ["O", 0.256, 0.4782, 0.9196], ["Si", 0.0003, 0.1599, 0.9507], ["O", 0.359, 0.8686, 0.8818], ["Si", 0.227, 0.6079, 0.7286], ["Tb", 0.1323, 0.4725, 0.7973], ["O", 0.5781, 0.1383, 0.7892], ["O", 0.3768, 0.201, 0.9642], ["O", 0.4988, 0.056, 0.9564], ["Si", 0.9235, 0.4157, 0.7185], ["O", 0.6594, 0.5705, 0.7413], ["O", 0.0899, 0.2267, 0.7271], ["O", 0.7499, 0.5786, 0.6415], ["O", 0.4269, 0.3488, 0.8005], ["Si", 0.835, 0.3115, 0.6583], ["Tb", 0.6382, 0.7079, 0.9322], ["Si", 0.3216, 0.4701, 0.6615], ["O", 0.0354, 0.3379, 0.8769], ["Si", 0.0748, 0.9015, 0.7807], ["O", 0.1016, 0.8812, 0.7462], ["Tb", 0.3303, 0.8703, 0.9289], ["Tb", 0.8737, 0.1001, 0.8773], ["O", 0.8249, 0.0594, 0.7494], ["Tb", 0.4258, 0.1932, 0.7685], ["O", 0.6154, 0.4432, 0.6899], ["O", 0.308, 0.4297, 0.6955], ["O", 0.6003, 0.7849, 0.7529], ["O", 0.1548, 0.6491, 0.9153]]}, "structure_after_r2scan": {"lattice_angstrom": [[9.567, 5.524, 0.0], [-9.567, 5.524, 0.0], [0.0, 0.0, 46.132]], "sites_fractional": [["Ga", 0.9936, 0.4932, 0.6083], ["Ga", 0.1589, 0.8304, 0.6092], ["Ga", 0.9858, 0.9852, 0.6063], ["Ga", 0.1618, 0.3251, 0.6068], ["Ga", 0.3276, 0.6543, 0.6071], ["Ga", 0.3257, 0.1583, 0.6099], ["Ga", 0.4986, 0.4991, 0.6064], ["Ga", 0.6625, 0.8368, 0.6084], ["Ga", 0.4955, 0.0016, 0.6121], ["Ga", 0.6654, 0.3293, 0.6091], ["Ga", 0.8233, 0.6559, 0.6066], ["Ga", 0.8305, 0.1636, 0.6075], ["N", 0.1628, 0.6619, 0.5958], ["N", 0.3288, 0.9955, 0.5947], ["N", 0.1576, 0.1545, 0.5949], ["N", 0.3311, 0.4931, 0.5929], ["N", 0.4917, 0.8303, 0.5963], ["N", 0.4964, 0.3294, 0.5962], ["N", 0.6609, 0.6688, 0.5939], ["N", 0.8283, 0.9982, 0.5932], ["N", 0.6605, 0.1609, 0.5945], ["N", 0.8283, 0.493, 0.5931], ["N", 0.9912, 0.822, 0.5935], ["N", 0.9993, 0.3302, 0.5935], ["Ga", 0.1657, 0.6663, 0.5526], ["Ga", 0.3335, 0.9994, 0.5528], ["Ga", 0.1659, 0.1649, 0.5522], ["Ga", 0.3332, 0.4994, 0.5511], ["Ga", 0.4991, 0.8342, 0.553], ["Ga", 0.4998, 0.3321, 0.5526], ["Ga", 0.6662, 0.6678, 0.5517], ["Ga", 0.8328, 0.0003, 0.5514], ["Ga", 0.6651, 0.1653, 0.5524], ["Ga", 0.8327, 0.4986, 0.5516], ["Ga", 0.9994, 0.8316, 0.5516], ["Ga", 0.9998, 0.3331, 0.5518], ["N", 0.0, 0.5, 0.538], ["N", 0.1667, 0.8333, 0.538], ["N", 0.0, 0.0, 0.538], ["N", 0.1667, 0.3333, 0.538], ["N", 0.3333, 0.6667, 0.538], ["N", 0.3333, 0.1667, 0.538], ["N", 0.5, 0.5, 0.538], ["N", 0.6667, 0.8333, 0.538], ["N", 0.5, 0.0, 0.538], ["N", 0.6667, 0.3333, 0.538], ["N", 0.8333, 0.6667, 0.538], ["N", 0.8333, 0.1667, 0.538], ["Ga", 0.0, 0.5, 0.4956], ["Ga", 0.1667, 0.8333, 0.4956], ["Ga", 0.0, 0.0, 0.4956], ["Ga", 0.1667, 0.3333, 0.4956], ["Ga", 0.3333, 0.6667, 0.4956], ["Ga", 0.3333, 0.1667, 0.4956], ["Ga", 0.5, 0.5, 0.4956], ["Ga", 0.6667, 0.8333, 0.4956], ["Ga", 0.5, 0.0, 0.4956], ["Ga", 0.6667, 0.3333, 0.4956], ["Ga", 0.8333, 0.6667, 0.4956], ["Ga", 0.8333, 0.1667, 0.4956], ["N", 0.1667, 0.6667, 0.4817], ["N", 0.3333, 1.0, 0.4817], ["N", 0.1667, 0.1667, 0.4817], ["N", 0.3333, 0.5, 0.4817], ["N", 0.5, 0.8333, 0.4817], ["N", 0.5, 0.3333, 0.4817], ["N", 0.6667, 0.6667, 0.4817], ["N", 0.8333, 1.0, 0.4817], ["N", 0.6667, 0.1667, 0.4817], ["N", 0.8333, 0.5, 0.4817], ["N", 0.0, 0.8333, 0.4817], ["N", 1.0, 0.3333, 0.4817], ["Ga", 0.1667, 0.6667, 0.4393], ["Ga", 0.3333, 1.0, 0.4393], ["Ga", 0.1667, 0.1667, 0.4393], ["Ga", 0.3333, 0.5, 0.4393], ["Ga", 0.5, 0.8333, 0.4393], ["Ga", 0.5, 0.3333, 0.4393], ["Ga", 0.6667, 0.6667, 0.4393], ["Ga", 0.8333, 1.0, 0.4393], ["Ga", 0.6667, 0.1667, 0.4393], ["Ga", 0.8333, 0.5, 0.4393], ["Ga", 0.0, 0.8333, 0.4393], ["Ga", 1.0, 0.3333, 0.4393], ["N", 0.0, 0.5, 0.4254], ["N", 0.1667, 0.8333, 0.4254], ["N", 0.0, 0.0, 0.4254], ["N", 0.1667, 0.3333, 0.4254], ["N", 0.3333, 0.6667, 0.4254], ["N", 0.3333, 0.1667, 0.4254], ["N", 0.5, 0.5, 0.4254], ["N", 0.6667, 0.8333, 0.4254], ["N", 0.5, 0.0, 0.4254], ["N", 0.6667, 0.3333, 0.4254], ["N", 0.8333, 0.6667, 0.4254], ["N", 0.8333, 0.1667, 0.4254], ["Ga", 0.0, 0.5, 0.383], ["Ga", 0.1667, 0.8333, 0.383], ["Ga", 0.0, 0.0, 0.383], ["Ga", 0.1667, 0.3333, 0.383], ["Ga", 0.3333, 0.6667, 0.383], ["Ga", 0.3333, 0.1667, 0.383], ["Ga", 0.5, 0.5, 0.383], ["Ga", 0.6667, 0.8333, 0.383], ["Ga", 0.5, 0.0, 0.383], ["Ga", 0.6667, 0.3333, 0.383], ["Ga", 0.8333, 0.6667, 0.383], ["Ga", 0.8333, 0.1667, 0.383], ["N", 0.1667, 0.6667, 0.3691], ["N", 0.3333, 1.0, 0.3691], ["N", 0.1667, 0.1667, 0.3691], ["N", 0.3333, 0.5, 0.3691], ["N", 0.5, 0.8333, 0.3691], ["N", 0.5, 0.3333, 0.3691], ["N", 0.6667, 0.6667, 0.3691], ["N", 0.8333, 1.0, 0.3691], ["N", 0.6667, 0.1667, 0.3691], ["N", 0.8333, 0.5, 0.3691], ["N", 0.0, 0.8333, 0.3691], ["N", 1.0, 0.3333, 0.3691], ["H", 0.3333, 1.0, 0.347], ["H", 0.1667, 0.1667, 0.347], ["H", 0.3333, 0.5, 0.347], ["H", 0.5, 0.8333, 0.347], ["H", 0.6667, 0.6667, 0.347], ["H", 0.6667, 0.1667, 0.347], ["H", 0.8333, 0.5, 0.347], ["H", 0.0, 0.8333, 0.347], ["H", 1.0, 0.3333, 0.347], ["Ga", 0.0125, 0.5042, 0.9986], ["Ga", 0.1689, 0.8403, 0.9975], ["Ga", 0.0015, 0.0033, 0.0052], ["Ga", 0.1704, 0.3353, 0.0033], ["Ga", 0.3388, 0.6761, 0.9989], ["Ga", 0.339, 0.1731, 0.0032], ["Ga", 0.5038, 0.5043, 0.9982], ["Ga", 0.672, 0.843, 0.9993], ["Ga", 0.5054, 0.0116, 0.9983], ["Ga", 0.6755, 0.3428, 0.0019], ["Ga", 0.8405, 0.6756, 0.9964], ["Ga", 0.8378, 0.17, 0.9999], ["N", 0.1713, 0.6743, 0.0129], ["N", 0.3368, 0.0032, 0.0136], ["N", 0.1728, 0.1703, 0.0164], ["N", 0.3376, 0.5074, 0.013], ["N", 0.5023, 0.8429, 0.0127], ["N", 0.5073, 0.3423, 0.0151], ["N", 0.6718, 0.6711, 0.0123], ["N", 0.835, 0.0058, 0.0158], ["N", 0.6723, 0.1716, 0.0135], ["N", 0.8459, 0.51, 0.0119], ["N", 0.0033, 0.8356, 0.014], ["N", 0.0036, 0.3379, 0.0145], ["Ga", 0.1673, 0.6679, 0.0554], ["Ga", 0.3335, 0.9991, 0.0559], ["Ga", 0.1678, 0.1672, 0.0578], ["Ga", 0.3351, 0.502, 0.0559], ["Ga", 0.5002, 0.835, 0.0554], ["Ga", 0.5012, 0.3355, 0.0567], ["Ga", 0.6679, 0.6671, 0.055], ["Ga", 0.8322, 0.0004, 0.0571], ["Ga", 0.6671, 0.1663, 0.056], ["Ga", 0.8362, 0.5028, 0.0553], ["Ga", 0.0002, 0.8319, 0.0561], ["Ga", 0.9996, 0.334, 0.0565], ["N", 0.0, 0.5, 0.0702], ["N", 0.1667, 0.8333, 0.0702], ["N", 0.0, 0.0, 0.0702], ["N", 0.1667, 0.3333, 0.0702], ["N", 0.3333, 0.6667, 0.0702], ["N", 0.3333, 0.1667, 0.0702], ["N", 0.5, 0.5, 0.0702], ["N", 0.6667, 0.8333, 0.0702], ["N", 0.5, 0.0, 0.0702], ["N", 0.6667, 0.3333, 0.0702], ["N", 0.8333, 0.6667, 0.0702], ["N", 0.8333, 0.1667, 0.0702], ["Ga", 0.0, 0.5, 0.1126], ["Ga", 0.1667, 0.8333, 0.1126], ["Ga", 0.0, 0.0, 0.1126], ["Ga", 0.1667, 0.3333, 0.1126], ["Ga", 0.3333, 0.6667, 0.1126], ["Ga", 0.3333, 0.1667, 0.1126], ["Ga", 0.5, 0.5, 0.1126], ["Ga", 0.6667, 0.8333, 0.1126], ["Ga", 0.5, 0.0, 0.1126], ["Ga", 0.6667, 0.3333, 0.1126], ["Ga", 0.8333, 0.6667, 0.1126], ["Ga", 0.8333, 0.1667, 0.1126], ["N", 0.1667, 0.6667, 0.1265], ["N", 0.3333, 1.0, 0.1265], ["N", 0.1667, 0.1667, 0.1265], ["N", 0.3333, 0.5, 0.1265], ["N", 0.5, 0.8333, 0.1265], ["N", 0.5, 0.3333, 0.1265], ["N", 0.6667, 0.6667, 0.1265], ["N", 0.8333, 1.0, 0.1265], ["N", 0.6667, 0.1667, 0.1265], ["N", 0.8333, 0.5, 0.1265], ["N", 0.0, 0.8333, 0.1265], ["N", 1.0, 0.3333, 0.1265], ["Ga", 0.1667, 0.6667, 0.1689], ["Ga", 0.3333, 1.0, 0.1689], ["Ga", 0.1667, 0.1667, 0.1689], ["Ga", 0.3333, 0.5, 0.1689], ["Ga", 0.5, 0.8333, 0.1689], ["Ga", 0.5, 0.3333, 0.1689], ["Ga", 0.6667, 0.6667, 0.1689], ["Ga", 0.8333, 1.0, 0.1689], ["Ga", 0.6667, 0.1667, 0.1689], ["Ga", 0.8333, 0.5, 0.1689], ["Ga", 0.0, 0.8333, 0.1689], ["Ga", 1.0, 0.3333, 0.1689], ["N", 0.0, 0.5, 0.1828], ["N", 0.1667, 0.8333, 0.1828], ["N", 0.0, 0.0, 0.1828], ["N", 0.1667, 0.3333, 0.1828], ["N", 0.3333, 0.6667, 0.1828], ["N", 0.3333, 0.1667, 0.1828], ["N", 0.5, 0.5, 0.1828], ["N", 0.6667, 0.8333, 0.1828], ["N", 0.5, 0.0, 0.1828], ["N", 0.6667, 0.3333, 0.1828], ["N", 0.8333, 0.6667, 0.1828], ["N", 0.8333, 0.1667, 0.1828], ["Ga", 0.0, 0.5, 0.2252], ["Ga", 0.1667, 0.8333, 0.2252], ["Ga", 0.0, 0.0, 0.2252], ["Ga", 0.1667, 0.3333, 0.2252], ["Ga", 0.3333, 0.6667, 0.2252], ["Ga", 0.3333, 0.1667, 0.2252], ["Ga", 0.5, 0.5, 0.2252], ["Ga", 0.6667, 0.8333, 0.2252], ["Ga", 0.5, 0.0, 0.2252], ["Ga", 0.6667, 0.3333, 0.2252], ["Ga", 0.8333, 0.6667, 0.2252], ["Ga", 0.8333, 0.1667, 0.2252], ["N", 0.1667, 0.6667, 0.2391], ["N", 0.3333, 1.0, 0.2391], ["N", 0.1667, 0.1667, 0.2391], ["N", 0.3333, 0.5, 0.2391], ["N", 0.5, 0.8333, 0.2391], ["N", 0.5, 0.3333, 0.2391], ["N", 0.6667, 0.6667, 0.2391], ["N", 0.8333, 1.0, 0.2391], ["N", 0.6667, 0.1667, 0.2391], ["N", 0.8333, 0.5, 0.2391], ["N", 0.0, 0.8333, 0.2391], ["N", 1.0, 0.3333, 0.2391], ["H", 0.3333, 1.0, 0.2612], ["H", 0.1667, 0.1667, 0.2612], ["H", 0.3333, 0.5, 0.2612], ["H", 0.5, 0.8333, 0.2612], ["H", 0.6667, 0.6667, 0.2612], ["H", 0.6667, 0.1667, 0.2612], ["H", 0.8333, 0.5, 0.2612], ["H", 0.0, 0.8333, 0.2612], ["H", 1.0, 0.3333, 0.2612], ["O", 0.6651, 0.4357, 0.83], ["Tb", 0.4764, 0.1853, 0.6813], ["Tb", 0.6297, 0.3913, 0.8758], ["Tb", 0.7617, 0.8563, 0.8203], ["Tb", 0.1267, 0.9985, 0.6769], ["O", 0.475, 0.0021, 0.6522], ["O", 0.8592, 0.763, 0.8487], ["O", 0.4185, 0.7098, 0.8521], ["O", 0.002, 0.7603, 0.8932], ["O", 0.2721, 0.1863, 0.7028], ["O", 0.202, 0.3377, 0.6453], ["Si", 0.9633, 0.2185, 0.7513], ["O", 0.8744, 0.1794, 0.9604], ["O", 0.2058, 0.4057, 0.8275], ["Tb", 0.5618, 0.0833, 0.8389], ["Si", 0.5259, 0.816, 0.8783], ["Si", 0.295, 0.1229, 0.8757], ["O", 0.927, 0.3486, 0.7475], ["O", 0.8901, 0.9594, 0.696], ["Tb", 0.4525, 0.5694, 0.7686], ["O", 0.0324, 0.2507, 0.7835], ["O", 0.6715, 0.857, 0.961], ["O", 0.7147, 0.7185, 0.6836], ["O", 0.1796, 0.0303, 0.8509], ["O", 0.2795, 0.2606, 0.8836], ["Si", 0.6418, 0.5689, 0.667], ["O", 0.8274, 0.3116, 0.6941], ["O", 0.3256, 0.6909, 0.9585], ["O", 0.7361, 0.6017, 0.8987], ["O", 0.5717, 0.2954, 0.7329], ["O", 0.3289, 0.6591, 0.798], ["Tb", 0.1412, 0.1892, 0.8188], ["O", 0.2676, 0.9323, 0.7004], ["Si", 0.9228, 0.3868, 0.8622], ["O", 0.0369, 0.1407, 0.9184], ["O", 0.3869, 0.0007, 0.7502], ["O", 0.8579, 0.4444, 0.8875], ["O", 0.6019, 0.6343, 0.8084], ["O", 0.8308, 0.51, 0.7253], ["O", 0.2318, 0.523, 0.7516], ["Si", 0.8511, 0.7473, 0.8833], ["O", 0.492, 0.5026, 0.9582], ["Tb", 0.5845, 0.9964, 0.7653], ["Si", 0.4022, 0.7795, 0.8214], ["Si", 0.6633, 0.4607, 0.7256], ["O", 0.0666, 0.8056, 0.7981], ["O", 0.2576, 0.0232, 0.9051], ["O", 0.9993, 0.0236, 0.9659], ["O", 0.3493, 0.7156, 0.7076], ["Tb", 0.9329, 0.5785, 0.9256], ["O", 0.6762, 0.9148, 0.8627], ["O", 0.8372, 0.1831, 0.6467], ["Tb", 0.3239, 0.328, 0.9319], ["Tb", 0.049, 0.9305, 0.9288], ["O", 0.0031, 0.5072, 0.8372], ["O", 0.8484, 0.8718, 0.9019], ["O", 0.9393, 0.9225, 0.6452], ["Si", 0.2402, 0.8936, 0.7351], ["O", 0.5095, 0.2751, 0.9176], ["O", 0.075, 0.5356, 0.7082], ["O", 0.326, 0.8655, 0.8311], ["O", 0.9364, 0.0594, 0.8374], ["Si", 0.2001, 0.5728, 0.9379], ["Tb", 0.3121, 0.8018, 0.669], ["Si", 0.8047, 0.8787, 0.6673], ["Tb", 0.1011, 0.8007, 0.8427], ["O", 0.191, 0.0776, 0.7851], ["O", 0.316, 0.6134, 0.6485], ["O", 0.6804, 0.8713, 0.6478], ["O", 0.4842, 0.5144, 0.6507], ["O", 0.8544, 0.6911, 0.9558], ["O", 0.1533, 0.2934, 0.9641], ["O", 0.4906, 0.4808, 0.8569], ["Tb", 0.2907, 0.475, 0.8701], ["O", 0.6727, 0.2972, 0.6495], ["O", 0.1891, 0.7353, 0.7452], ["O", 0.5616, 0.8989, 0.8105], ["O", 0.7796, 0.2328, 0.8549], ["O", 0.6675, 0.3366, 0.9623], ["O", 0.907, 0.899, 0.7781], ["Si", 0.5192, 0.2187, 0.9491], ["O", 0.9536, 0.4615, 0.6468], ["O", 0.3178, 0.1462, 0.6495], ["O", 0.1642, 0.8565, 0.9577], ["O", 0.4497, 0.1712, 0.8624], ["Si", 0.5503, 0.4821, 0.8241], ["O", 0.1484, 0.8349, 0.6486], ["Tb", 0.7782, 0.8367, 0.7374], ["O", 0.511, 0.7034, 0.9017], ["Si", 0.249, 0.3043, 0.7191], ["O", 0.3508, 0.3554, 0.7467], ["O", 0.051, 0.5051, 0.9575], ["O", 0.2457, 0.4753, 0.9205], ["Si", 0.0052, 0.1634, 0.9515], ["O", 0.4722, 0.9223, 0.8878], ["Si", 0.2192, 0.6223, 0.7282], ["Tb", 0.1095, 0.4765, 0.7971], ["O", 0.5622, 0.1425, 0.7945], ["O", 0.3709, 0.1992, 0.9636], ["O", 0.4992, 0.061, 0.9568], ["Si", 0.9165, 0.4286, 0.7186], ["O", 0.648, 0.5814, 0.7419], ["O", 0.0811, 0.2366, 0.7271], ["O", 0.7446, 0.5798, 0.642], ["O", 0.4278, 0.3731, 0.8018], ["Si", 0.828, 0.3149, 0.6589], ["Tb", 0.6505, 0.6949, 0.9349], ["Si", 0.3162, 0.4742, 0.6618], ["O", 0.0282, 0.3374, 0.8756], ["Si", 0.0651, 0.92, 0.7772], ["O", 0.1009, 0.9077, 0.7424], ["Tb", 0.3402, 0.8868, 0.9265], ["Tb", 0.8852, 0.1002, 0.8788], ["O", 0.8132, 0.0735, 0.7493], ["Tb", 0.4256, 0.2113, 0.7718], ["O", 0.6076, 0.4479, 0.6907], ["O", 0.3019, 0.4398, 0.6959], ["O", 0.5879, 0.7989, 0.7556], ["O", 0.1688, 0.6637, 0.9141]]}, "definitions": "The barrier for holes is the channel's valence edge less the insulator's, and that for electrons is the insulator's conduction edge less the channel's. By our own rule, the glass's valence edge passes over one filled level for every 20 anions, which in oxides usually puts it 0.2 to 0.7 eV under the highest, and with nitrogen can put it further. Its conduction edge passes over up to as many empty levels that are spread over fewer than ten atoms.", "run_times": ["r²SCAN and HSE06 on the channel's crystal in our DFT code (4 atoms): 11 s on 16 vCPUs (Intel Xeon).", "melt, quench and vibrations of the glass with PET-MAD, 6 runs (110 atoms): 1,655 to 3,302 s each on 4 vCPUs (AMD EPYC).", "r²SCAN relaxation of the glass in our DFT code, 6 runs (110 atoms): 213 to 869 s each on 16 vCPUs (AMD EPYC, Intel Xeon).", "levels of the glass in our DFT code, once with HSE06 and twice with dielectric-dependent PBE0, 6 runs (110 atoms): 219 to 631 s each on 16 vCPUs (AMD EPYC, Intel Xeon).", "melt and quench of the insulator on the channel with PET-MAD, 10 runs (287 atoms): 1,121 to 1,557 s each on 16 vCPUs (AMD EPYC, Intel Xeon).", "r²SCAN relaxation of the stack in our DFT code, 10 runs (377 atoms): 394 to 1,197 s each on 16 vCPUs (Intel Xeon)."]}